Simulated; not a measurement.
{"formula": "P2O5", "space_group": "Pnma", "property": "point defect", "of": {"defect": "interstitial O"}, "method": {"name": "r²SCAN+rVV10 supercell at one k-point, searched from several starting structures in PBEsol, relaxed in VASP, given its energies by single points in our DFT code, corrected for its size, and set against HSE06's band edges", "program": "VASP 6.6.1 for the supercells' structures, with our DFT code for their energies, our DFT code for the band edges and the permittivity, our DFT code for the search for higher spins, and pydefect 0.10.1 for the correction", "known_error": "This sort of defect wasn't checked systematically, but donors' levels deeper than 0.1 eV were 0.4 eV from measured ones on average, and anion vacancies' 0.6 eV; formation energies were 0.5 eV off for Schottky and Frenkel pairs, nearly all in halides, and a like calculation of neutral oxygen vacancies was 0.8 eV off. All those tests but the oxygen vacancies' had VASP's energies for the supercells, and not our DFT code's. For those energies the cells weren't relaxed again in our DFT code, which would usually change the energies only slightly. A capture's relaxation and emission peak are more sensitive to that."}, "notes": ["Charges from +2 to −2 were calculated, in a supercell of 112 atoms whose images lie 11.5 Å apart. There, at one mean-value k-point, away from Γ, VASP relaxed 19 defect structures with PBEsol, and then, with r²SCAN+rVV10, the best at each charge that the defect held. A relaxation stops, often at its first step in the second functional, once it is predicted to gain under 4 meV more in the first or 8 meV in the second, and that gain is counted. One that runs out of steps may have up to 50 meV left. The size correction (after Kumagai and Oba) uses a static permittivity of 4.0 to 7.3 by axis.", "The remaining notes are on the crystal's structure and ground state.", "The gap in r²SCAN+rVV10 is typically 20 to 30% too narrow, by our tests."], "caution": "Some of these results are doubtful; see the notes after them.", "values": {"host_band_gap_eV": 7.43, "stable_charges": null, "transition_levels": [{"charges": "+2/+1", "above_valence_band_eV": null, "below_conduction_band_eV": null}, {"charges": "+1/0", "above_valence_band_eV": 1.5, "below_conduction_band_eV": 5.94}, {"charges": "0/-1", "above_valence_band_eV": 3.23, "below_conduction_band_eV": 4.2}, {"charges": "-1/-2", "above_valence_band_eV": 3.46, "below_conduction_band_eV": 3.97}], "formation_energy_with_fermi_level_at_valence_band_top_eV": {"+2": null, "+1": 1.8, "0": 3.3, "-1": 6.53, "-2": 9.99}, "formation_energy_with_fermi_level_in_mid_gap_eV": 2.56, "growth_for_these_energies": {"favours_the_defect": "most", "chemical_potentials_from_elements_at_0_K_eV": {"O": -1.1}, "in_equilibrium_with": ["O₂ gas at 1000 K and 1 bar"]}, "opposite_growth": {"chemical_potentials_from_elements_at_0_K_eV": {"O": -3.03}, "in_equilibrium_with": ["elemental P"], "adds_to_formation_energy_eV": 1.93}, "unpaired_electrons": {"+2": null, "+1": 1, "0": 0, "-1": 1, "-2": 0}, "capture_of_a_carrier": {"charge_before": -1, "captures": "electron", "zero_phonon_line_eV": 3.97, "relaxation_energy_eV": 3.29, "mean_phonon_energy_meV": null, "huang_rhys_factor": null, "classical_barrier_to_nonradiative_capture_eV": null, "emission_peak_if_radiative_eV": null, "emission_width_at_300_K_eV": null}}, "structure": {"cell": {"a": 9.1, "b": 4.899, "c": 7.108}, "sites": [["P", "4c", 0.0943, 0.25, 0.1581], ["P", "4c", 0.2619, 0.25, 0.7972], ["O", "4c", 0.1425, 0.25, 0.6635], ["O", "4c", 0.2257, 0.25, 0.0146], ["O", "4c", 0.4443, 0.25, 0.4133], ["O", "8d", 0.1299, 0.0017, 0.2905]], "relaxed_in": "r²SCAN+rVV10", "starting_structure": "a measured one from the Crystallography Open Database"}, "ground_state": {"method": "r²SCAN+rVV10", "program": "our DFT code", "energy_above_hull_meV_per_atom": 0, "magnetic_order": "none"}, "notes_on_the_results": {"notes": ["Aligned by the mean electrostatic potential, HSE06's valence-band top lies 0.85 eV below r²SCAN+rVV10's, and its conduction-band bottom 0.47 eV above r²SCAN+rVV10's, whose gap is 6.11 eV with the supercell's settings. Unless it is said below, a deep level stays put while those edges move, so its depth changes by that edge's shift.", "The formation energies and levels are from single points in our DFT code with r²SCAN+rVV10, at the same k-point, on the structures that VASP relaxed: the perfect cell's and the defect's at charges of +2, +1, 0, −1 and −2. The elements' energies are our DFT code's too, as the chemical potentials are. The structures, the spins, the orbitals that decide which states count and the relaxation that follows a capture are VASP's. So are r²SCAN's own gap and band edges above, and the energy by which the perfect crystal traps a carrier, which therefore compares only roughly with the energies here.", "At a charge of −2, it has 1 P at 1.45 Å, and one P atom has moved 0.9 Å towards it. At a charge of −1, with one unpaired electron and 95% of the atoms' spin on two O, it has 1 P at 1.57 Å, and one O atom has moved 0.7 Å away from it. At a charge of 0, it has 1 O at 1.56 Å and 1 P at 1.66 Å. At a charge of +1, with one unpaired electron and 67% of the atoms' spin on one O, it has 1 O at 1.41 Å. At a charge of +2, it has 1 O at 1.34 Å.", "From its element at 0 K, whatever else that would form, it costs 1.10 eV less.", "Where a closed shell's last filled and first empty orbitals lay close in energy and were at least partly localised, our DFT code relaxed it in r²SCAN+rVV10 both without spin and as a triplet. For the charge of +2, where they lay 0.38 eV apart, the triplet puts a hole into the valence band, and so isn't counted as a state of the defect; its total energy is 0.09 eV higher than the closed shell's. With the true, wider gap the defect might hold such a triplet, so the spin at +2 is unsure in r²SCAN+rVV10. No state with opposed spins and no net moment was sought.", "At a charge of −1 the defect can capture an electron from the conduction-band bottom, which frees 3.97 eV. The atoms then move, and give 3.29 eV to phonons, so the emission peaks at 0.68 eV. Of that relaxation, 0.43 eV is the correction for the cell's size, mostly for the ions' polarisation beyond it. The motion and its forces are only those within the cell. By the forces that set off that motion, the phonons' mean energy is 66 meV, and so the Huang–Rhys factor is 50. That makes the band 1.10 eV wide at half its height in the cold, and 1.19 eV at 300 K. The two states' parabolas cross 0.03 eV up, which is the classical barrier to capture without light. Any error in HSE06's gap passes into these energies. The atoms' path between the two charges isn't known, so the phonons' energy, the Huang–Rhys factor and the barrier can't be trusted. By these energies so much of what the capture frees goes to phonons that it would hardly give light, so its peak and width are only for information. The electron is taken from its band's edge, though by this method it first traps itself in this crystal, by 1.64 eV, which would lower the zero-phonon line by as much. In our tests in GaN, this method's emission peaks were 0.15 to 0.9 eV too low.", "This method gives each carrier all of its band edge's move from r²SCAN to HSE06, or none of it, though a carrier may really take a part. Carriers that several atoms near the defect share are given none, which may leave the calculated state too low at a charge of +2. So the energy at a charge of +2 turns on that, and isn't settled. That leaves the list of stable charges and the level (+2/+1) unsettled.", "These numbers aren't settled, and are only for information. The charges that came out stable are +2, +1, 0, −1 and −2. With the Fermi level at the valence-band top, the formation energy came out at 1.78 eV at a charge of +2. Counted from the valence-band top, the runs put the level (+2/+1) at 0.03 eV.", "O₂ is taken as no richer than at 1000 K and 1 bar, and all else is at 0 K. With the Fermi level less than 2.44 eV below the conduction-band bottom its energy is below zero, so it would form until it had pushed the Fermi level back.", "By this method, the last hole at a charge of +2 is bound hardly more deeply, if at all, than one that traps itself in the perfect crystal, which gains 1.09 eV with its self-interaction avoided. So it may belong or pass to the host, and that charge may not be stable. The charge −1 is stable by only 0.12 eV, which is within this method's error, so it may not be stable at all. Each charge's spin was chosen at a k-point that splits degenerate levels, and in PBEsol unless another came close there or a triplet was run as above, so a higher one may be the true one. Only its likeliest places were calculated, so a lower one may have been missed. Only the nearest neighbours are listed, so longer bonds may be left out. HSE06 often makes so wide a gap too narrow, by a few tenths of an eV or, in the widest, by over 2 eV, so levels may lie further from one edge or both than is given, and one just inside the true gap may be missed. The edges' error also passes into the formation energies of charged states, and of those with a shallow or localised carrier."]}, "run_times": {"this_property": ["Our DFT code, r²SCAN single point, 2 runs (28 atoms): 11 s (36 k-points) and 23 s (120 k-points) on 4 vCPUs (Intel Xeon 6975P-C).", "Our DFT code, r²SCAN single point with band energies, 3 runs (28 atoms): from 11 s (72 k-points, bands at 4 k-points) to 34 s (36 k-points, bands at 65 k-points) on 4 vCPUs, summing to 62 s.", "Our DFT code, HSE06 single point with band energies (28 atoms, 16 k-points, bands at 2 k-points): 65 s on 16 vCPUs (AMD EPYC).", "Our DFT code, r²SCAN DFPT Γ-point phonons, permittivity and Born charges with their ground state (28 atoms, 36 k-points, further k-points of its own for the field's response): 40 s on 16 vCPUs (AMD EPYC).", "pydefect, finite-size charge corrections, 20 runs: 2 to 4 s each on 4 vCPUs (AMD EPYC), summing to 60 s.", "Our DFT code, r²SCAN+rVV10 relaxation of a supercell's atoms, to compare its spins, 2 runs (113 atoms, 1 k-point): 2.7 min (5 steps) and 8.3 min (spin-polarised, 7 steps) on 4 vCPUs (Intel Xeon).", "Our DFT code, r²SCAN+rVV10 single point, 6 runs (1 k-point): from 24 s (113 atoms, charged cell) to 97 s (113 atoms, spin-polarised, charged cell) on 4 vCPUs (Intel Xeon), summing to 5.0 min.", "Our DFT code, r²SCAN+rVV10 single point with band energies (28 atoms, 72 k-points, bands at 4 k-points): 17 s on 4 vCPUs (Intel Xeon).", "Its runs, timed or not, include those on the perfect crystal, and any on an element, but not those behind its hull of competing phases."]}}